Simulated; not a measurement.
{"formula": "Au4Sn2Bi3", "space_group": "C2/m", "property": "orbital make-up of the electronic states", "method": {"name": "r²SCAN+rVV10, with Löwdin's projections of the states", "program": "our DFT code", "known_error": "In our tests on 61 crystals, our DFT code and VASP agreed within 0.05 eV on a centre and 1 point on a share nine times in ten, but another choice of orbitals often changes a share by 10 to 60% of itself, and typically moves a centre by 0.1 eV, or by 0.3 for an early metal's d and 0.7 for a metal's p."}, "notes": ["Our DFT code projects the states on free atoms' orbitals, made orthogonal by Löwdin's method, and our own script averages over energy, so counts and shares are approximate.", "A shell's centre is the mean energy of the middle 80% of its filled states, over all its element's atoms, and its marks are the means around their 10% and 90% points. Its count includes its share of the bonds, so a formally empty shell has one too.", "Energies are from the Fermi level, and states are counted down to −12 eV, or −17 for Sn 5s, Sn 5p, Bi 6s and Bi 6p. A shell may have gaps between its marks, so its centre is a mean and needn't be a level. Weight in a distant band can pull a mark far out, and the centre too.", "Densities of states are of both spins, and are converged to about 5%, except beside narrow peaks and in dips. Those at the Fermi level are averaged over about 0.1 eV, so beside a steep edge they take in its tail.", "The rest of the states lies in shells that aren't named, such as most elements' outer s, or in no orbital, as between the atoms. Most metals' empty p shells aren't projected on, so their neighbours' counts and shares take in part of that weight.", "These states are calculated without spin–orbit coupling, which would split Au 5d, Bi 6p and Sn 5p."], "values": {"filled_shells": {"Au 5d": {"electrons_per_atom": 9.6, "centre_eV": -4.87, "lower_mark_eV": -5.8, "upper_mark_eV": -3.6}, "Sn 5s": {"electrons_per_atom": 1.7, "centre_eV": -7.14, "lower_mark_eV": -9.4, "upper_mark_eV": -1.9}, "Sn 5p": {"electrons_per_atom": 2.6, "centre_eV": -3.44, "lower_mark_eV": -7.2, "upper_mark_eV": -0.5}, "Bi 6s": {"electrons_per_atom": 1.9, "centre_eV": -10.98, "lower_mark_eV": -12.3, "upper_mark_eV": -4.7}, "Bi 6p": {"electrons_per_atom": 3.2, "centre_eV": -3.09, "lower_mark_eV": -6.5, "upper_mark_eV": -0.5}}, "states_at_the_fermi_level_per_eV_per_atom": 0.44, "mean_states_per_eV_per_atom_in_ranges_from_the_fermi_level": {"−1.5 to 0 eV": 0.46, "−0.3 to 0 eV": 0.46, "0 to 0.3 eV": 0.45, "0 to 1.5 eV": 0.45}, "shares_at_the_fermi_level_percent": {"Bi 6p": 49, "Sn 5p": 24, "Au 5d": 10, "Sn 5s": 4, "Bi 6s": 2, "the rest": 12}, "states_at_the_fermi_level_per_eV_per_atom_of_its_element": {"Au 5d": 0.097, "Sn 5s": 0.075, "Sn 5p": 0.47, "Bi 6s": 0.024, "Bi 6p": 0.65}}, "structure": {"cell": {"a": 13.09, "b": 4.217, "c": 8.85, "beta": 114.68}, "sites": [["Au", "4i", 0.0225, 0, 0.6734], ["Au", "4i", 0.3256, 0, 0.873], ["Sn", "4i", 0.3283, 0, 0.1885], ["Bi", "2a", 0, 0, 0], ["Bi", "4i", 0.3605, 0, 0.5744]], "relaxed_in": "r²SCAN+rVV10", "starting_structure": "a calculated one from the Alexandria database"}, "ground_state": {"method": "r²SCAN+rVV10", "program": "our DFT code", "energy_above_hull_meV_per_atom": 46, "magnetic_order": "none"}, "notes_on_the_results": {"notes": ["Within 1.5 eV of the Fermi level the density of states, per eV and atom and averaged over about 0.1 eV, is highest (0.49) at −1.40 eV. Within 1.5 eV of the Fermi level it is lowest (0.42) at +0.45 eV."]}, "run_times": {"this_property": ["Our DFT code, r²SCAN+rVV10 single point with density of states (9 atoms, 9×9×9 k-mesh, 17×17×17 k-mesh for the density of states): 1.9 min on 16 vCPUs (AMD EPYC)."]}}